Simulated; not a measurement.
{"formula": "Sr2MgSi2O7", "space_group": "P-42_1m", "property": "spin–orbit splittings at the band edges", "method": {"name": "r²SCAN with spin–orbit coupling", "program": "dft", "known_error": "In our tests on 11 semiconductors with no atom heavier than tellurium, r²SCAN's split-off energies were typically 5% under the measured ones (in Carrier and Wei, arXiv:cond-mat/0403409), while its gaps are usually too narrow, and its spin splittings have had only one test against measurement (Sakano et al., arXiv:1205.3005)."}, "notes": ["The bands, and so the gap, were made self-consistent with spin–orbit coupling, with no atom moved.", "Coordinates of k are in the reciprocal axes of the conventional cell.", "The remaining notes are on the crystal's structure and ground state.", "The gap in r²SCAN is typically 20 to 30% too narrow, by our tests."], "caution": "The crystal's structure or ground state is in some doubt; see the notes after the results.", "structure": {"cell": {"a": 8.013, "c": 5.163}, "sites": [["Sr", "4e", 0.1654, 0.6654, 0.4922], ["Mg", "2a", 0, 0, 0], ["Si", "4e", 0.3612, 0.8612, 0.0561], ["O", "2c", 0, 0.5, 0.837], ["O", "4e", 0.3601, 0.8601, 0.7454], ["O", "8f", 0.0794, 0.1899, 0.8019]], "relaxed_in": "r²SCAN", "starting_structure": "a measured one from the Crystallography Open Database"}, "values": {"r²SCAN_gap_without_the_coupling_eV": 5.26, "r²SCAN_gap_with_the_coupling_eV": 5.26, "valence_top_at": "near k = (0.01, 0, 0.5)", "conduction_bottom_at": "Γ", "valence_spin_splitting_meV": 0, "valence_spin_splitting_coefficient_α_eV_Å": "under 0.05", "conduction_spin_splitting_meV": 0, "conduction_spin_splitting_coefficient_α_eV_Å": "under 0.05"}, "measured": ["Measured: optical gap 7.29 eV (powder, 10 K, host exciton peak in synchrotron VUV excitation spectrum).", "Measured: optical gap 7.0 eV (roughly, between 10 K and room temperature, from the excitation spectra of Eu²⁺)."], "ground_state": {"method": "r²SCAN", "program": "dft", "energy_above_hull_meV_per_atom": 0, "magnetic_order": "none"}, "notes_on_the_results": {"notes": ["Without the coupling, neither edge is a threefold level that lies clear of the other bands, so no split-off energy is given.", "Spins at the valence edge: the band's two branches lie within 1 meV of each other. Near Z they have no splitting that is linear in k, or one with a coefficient under 0.05 eV Å.", "Spins at the conduction edge: the band's two branches lie within 1 meV of each other. Near Γ they have no splitting that is linear in k, or one with a coefficient under 0.05 eV Å.", "The remaining notes are on the crystal's structure and ground state.", "Learned potentials relaxed some other structures of this formula and put them higher, and DFT didn't calculate them, so one may still be lower."]}, "run_times": {"this_property": ["r²SCAN+SOC single point with band energies (24 atoms, 24 k-points, with a search for the band edges): 9.7 min on 16 vCPUs (AMD EPYC)."]}}